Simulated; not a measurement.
{"material": "Rh(111) on Bi₂O₃(−101) (bismite structure)", "family": "metal films on oxides and halides", "design": {"metal": "Rh(111)", "substrate": "Bi2O3(-101)"}, "interface": "Rh(111) on Bi₂O₃(−101) (bismite structure)", "metal_structure": "fcc", "model": "A clean film on a clean face, at 0 K. It is strained to a common cell with at least six of its atoms to a layer, and never to a smaller one or a multiple of that, even where the two lattices match, so it usually meets the face at many different sites. The work of adhesion is the work to part them, or twice the metal's surface energy if that is less. The contact angle follows from it by the Young–Dupré equation.", "method": "r²SCAN+rVV10 with PAW at 450 eV, in the DFT code. The learned potential PET-MAD searched for the face's reconstruction and the film's placing, and DFT relaxed the lowest that it found, with the ceramic's lower half held and the film's outer layers rigid. There is no dipole correction. Each material's crystal and surface energy, and an insulator's band edges, were calculated once beforehand, and aren't among this design's timed runs.", "check_against_measurements": {"summary": "The work of adhesion was compared with published wetting, mostly read at second hand (Harding 1970, Ogino 1973, Li 1992, Gladkikh 2015, and others). Nearly all is of liquid drops, whose works were divided by 0.78, the median ratio of the liquids' measured tensions to the calculated surface energies. On 46 pairs, changes were 0.73 J/m² off, against 0.84 for predicting none, but changes of substrate alone were no better than predicting none, and Fe, Co and Ni on silica came out about 1 J/m² too low. So the least change is supported only for a change of metal. A single contact angle, fitted to all pairs, does better, at 0.60. Pairs that reacted in the laboratory were left out, though some are allowed here, such as Ti on MgO. The angle was not scored, and the height and the barrier are unchecked. Three pairs that were found later, on Y₂O₃ and BaTiO₃, were missed by 0.4 to 0.6 J/m², and leave those figures nearly as they are. Only 16 of the listed crystals were compared, so the rest are unchecked, as are films of Sb, Bi and compounds.", "properties": {"work of adhesion": {"bar": "missed, with an error in a change of 0.73 J/m² where at most 0.45 was allowed, and 73% of signs right where 80% were needed", "least_change_taken_as_resolved": "0.8 J/m²"}}, "failed": {"a work of adhesion's change between two substrates": "an error in a change of 0.68 J/m², against a bar of 0.45 and 0.60 for predicting no change"}}, "warnings": ["There is no spin–orbit coupling, which weakens the bonds of metallic bismuth, and lowers the conduction edge of a compound of lead or bismuth."], "work_of_adhesion_J_per_m2": 1.13, "work_to_part_J_per_m2": 1.13, "work_to_part_before_sides_relax_J_per_m2": 1.64, "work_to_part_by_PET_MAD_J_per_m2": 0.67, "given_back_as_sides_relax_J_per_m2": {"film": 0.09, "ceramic": 0.41}, "contact_angle_degrees": 125, "metal_surface_energy_J_per_m2": 2.67, "ceramic_surface_energy_mean_of_both_faces_J_per_m2": 0.58, "first_layer_above_highest_ceramic_atom_angstrom": 2.15, "first_layer_to_nearest_ceramic_atom": {"Rh–O": {"least_angstrom": 2.04, "mean_angstrom": 3.14, "film_atoms": 20, "film_atoms_near_the_least": 4, "near_means_within_angstrom": 0.35}, "Rh–Bi": {"least_angstrom": 2.71, "mean_angstrom": 3.14, "film_atoms": 20, "film_atoms_near_the_least": 6, "near_means_within_angstrom": 0.35}}, "in_the_top_angstrom_of_a_cell_of_the_bare_face": "4 Bi and 5 O", "area_angstrom2": 121.0, "film_principal_strains": [0.0349, -0.0589], "angle_as_laid_between_film_shortest_in_plane_bond_and_face_shortest_repeat_degrees": 8.8, "k_mesh": [3, 3, 1], "electron_barrier_with_HSE06_edges_eV": 1.71, "ceramic_HSE06_gap_on_its_mesh_eV": 3.32, "barrier_range_over_the_middle_atoms_eV": 0.81, "barrier_definition": "The bulk's HSE06 conduction edge, lined up on the electrostatic potential at the slab's middle atoms, less the slab's r²SCAN+rVV10 Fermi level. The range is the span of those atoms' line-ups. That span is between single sites of a thin, relaxed slab, and isn't the mean's error. In 173 test designs the innermost atoms alone moved the mean by at most about 0.25 eV.", "bulk_HSE06_and_r2SCAN_edges_seconds_on_16_CPUs": 382, "crystals": ["Bi₂O₃ is indexed in P21/c, with a = 5.855 Å, b = 8.078 Å, c = 7.450 Å, β = 112.7°, as DFT relaxed it. It started from the Crystallography Open Database's entry 1526458, which PET-MAD relaxed first."], "structure_relaxed_by_PET_MAD": {"cell_angstrom": [[7.492, 8.078, 0.0], [-7.492, 8.078, 0.0], [0.0, 0.0, 28.959]], "elements": ["O", "O", "O", "O", "Bi", "Bi", "Bi", "Bi", "O", "O", "O", "O", "Bi", "Bi", "Bi", "Bi", "O", "O", "O", "O", "O", "O", "O", "O", "Bi", "Bi", "Bi", "Bi", "O", "O", "O", "O", "Bi", "Bi", "Bi", "Bi", "O", "O", "O", "O", "O", "O", "O", "O", "Bi", "Bi", "Bi", "Bi", "O", "O", "O", "O", "Bi", "Bi", "Bi", "Bi", "O", "O", "O", "O", "O", "O", "O", "O", "Bi", "Bi", "Bi", "Bi", "O", "O", "O", "O", "Bi", "Bi", "Bi", "Bi", "O", "O", "O", "O", "Rh", "Rh", "Rh", "Rh", "Rh", "Rh", "Rh", "Rh", "Rh", "Rh", "Rh", "Rh", "Rh", "Rh", "Rh", "Rh", "Rh", "Rh", "Rh", "Rh", "Rh", "Rh", "Rh", "Rh", "Rh", "Rh", "Rh", "Rh", "Rh", "Rh", "Rh", "Rh", "Rh", "Rh", "Rh", "Rh", "Rh", "Rh", "Rh", "Rh", "Rh", "Rh", "Rh", "Rh", "Rh", "Rh", "Rh", "Rh", "Rh", "Rh", "Rh", "Rh", "Rh", "Rh", "Rh", "Rh", "Rh", "Rh", "Rh", "Rh", "Rh", "Rh", "Rh", "Rh", "Rh", "Rh", "Rh", "Rh", "Rh", "Rh", "Rh", "Rh", "Rh", "Rh", "Rh", "Rh", "Rh", "Rh", "Rh", "Rh"], "positions_angstrom": [[-3.788, 10.399, 5.659], [3.703, 10.399, 5.659], [-0.825, 11.739, 6.012], [-0.825, 3.661, 6.012], [1.277, 2.805, 5.5], [1.277, 10.883, 5.5], [4.377, 8.348, 5.749], [-3.114, 8.348, 5.749], [2.112, 4.674, 5.866], [2.112, 12.753, 5.866], [-0.854, 8.84, 6.08], [6.638, 8.84, 6.08], [-2.949, 12.412, 5.652], [-2.949, 4.333, 5.652], [0.209, 6.964, 5.895], [0.209, 15.043, 5.895], [2.162, 7.916, 6.366], [-5.329, 7.916, 6.366], [5.519, 6.319, 6.51], [-1.972, 6.319, 6.51], [1.11, 2.402, 7.571], [1.11, 10.48, 7.571], [-3.147, 8.539, 7.842], [4.345, 8.539, 7.842], [-1.123, 10.406, 7.797], [-1.123, 2.328, 7.797], [1.833, 4.733, 8.411], [1.833, 12.812, 8.411], [0.348, 6.73, 7.961], [0.348, 14.808, 7.961], [-2.994, 12.288, 7.813], [-2.994, 4.21, 7.813], [-5.216, 8.311, 8.463], [2.276, 8.311, 8.463], [-1.9, 14.018, 8.602], [-1.9, 5.94, 8.602], [-0.283, 12.511, 9.211], [-0.283, 4.432, 9.211], [2.94, 6.463, 9.43], [-4.551, 6.463, 9.43], [-1.283, 9.986, 10.594], [-1.431, 1.911, 10.793], [2.304, 4.013, 10.545], [2.185, 12.059, 10.529], [-3.504, 10.455, 10.922], [3.835, 10.335, 11.282], [6.967, 8.013, 11.411], [-0.383, 8.02, 11.468], [-2.673, 12.263, 11.755], [-2.812, 4.198, 11.909], [-6.347, 9.658, 11.736], [1.462, 9.726, 11.954], [0.076, 11.714, 11.332], [-0.014, 3.522, 11.407], [3.044, 5.781, 11.698], [-4.436, 5.826, 11.742], [4.917, 7.619, 12.121], [-2.394, 7.412, 12.054], [0.776, 6.106, 12.182], [0.595, 13.948, 12.131], [-3.749, 9.963, 12.951], [4.011, 10.048, 13.401], [-0.37, 8.523, 13.544], [7.197, 8.246, 13.524], [-5.926, 9.425, 13.873], [1.449, 9.615, 14.116], [-2.874, 11.886, 14.114], [-2.69, 3.986, 14.219], [2.69, 7.676, 14.55], [-4.946, 7.505, 13.785], [-0.22, 11.677, 14.467], [-0.439, 3.777, 13.737], [-2.659, 8.136, 14.077], [4.956, 8.068, 14.218], [0.74, 5.544, 14.286], [0.858, 13.788, 14.28], [2.571, 4.532, 13.62], [2.587, 12.687, 13.657], [-2.271, 13.927, 14.641], [-1.99, 6.18, 14.757], [3.001, 23.672, 16.581], [-0.212, 20.764, 16.974], [2.416, 21.212, 16.933], [5.021, 21.677, 16.646], [-0.946, 18.362, 16.906], [1.674, 18.779, 16.877], [4.289, 19.212, 16.869], [6.961, 19.56, 16.444], [-1.789, 15.99, 16.996], [0.868, 16.355, 16.937], [3.505, 16.782, 16.896], [6.106, 17.202, 16.93], [1.248, 25.678, 16.938], [0.132, 13.902, 16.997], [2.772, 14.352, 16.934], [-2.048, 22.772, 16.76], [0.498, 23.227, 16.938], [-5.465, 20.003, 16.946], [-2.867, 20.37, 17.003], [-3.616, 17.954, 16.976], [1.73, 24.184, 19.077], [-1.657, 21.371, 19.12], [0.983, 21.767, 19.116], [3.623, 22.178, 19.014], [-2.387, 18.93, 19.121], [0.238, 19.336, 19.112], [2.866, 19.752, 19.099], [5.497, 20.169, 18.98], [-3.174, 16.516, 19.134], [-0.531, 16.922, 19.115], [2.1, 17.325, 19.097], [4.709, 17.748, 19.106], [7.31, 18.157, 19.078], [-1.292, 14.504, 19.115], [1.353, 14.904, 19.118], [3.998, 15.304, 19.071], [-0.91, 23.794, 19.078], [0.589, 12.476, 19.122], [-4.286, 20.977, 19.12], [-5.036, 18.542, 19.137], [0.274, 24.746, 21.271], [-3.098, 21.918, 21.271], [-0.476, 22.322, 21.271], [2.146, 22.726, 21.271], [-3.847, 19.495, 21.271], [-1.225, 19.899, 21.271], [1.397, 20.302, 21.271], [4.019, 20.706, 21.271], [-4.596, 17.071, 21.271], [-1.974, 17.475, 21.271], [0.648, 17.879, 21.271], [3.27, 18.283, 21.271], [5.892, 18.687, 21.271], [-2.723, 15.052, 21.271], [-0.101, 15.456, 21.271], [2.521, 15.86, 21.271], [5.143, 16.263, 21.271], [-0.85, 13.032, 21.271], [1.772, 13.436, 21.271], [1.023, 11.012, 21.271], [3.27, 23.668, 23.458], [-0.101, 20.841, 23.458], [2.521, 21.245, 23.458], [5.143, 21.649, 23.458], [-0.85, 18.418, 23.458], [1.772, 18.822, 23.458], [4.394, 19.225, 23.458], [7.016, 19.629, 23.458], [-1.599, 15.994, 23.458], [1.023, 16.398, 23.458], [3.645, 16.802, 23.458], [6.267, 17.206, 23.458], [1.397, 25.688, 23.458], [0.274, 13.974, 23.458], [2.896, 14.378, 23.458], [-1.974, 22.861, 23.458], [0.648, 23.264, 23.458], [-5.345, 20.033, 23.458], [-2.723, 20.437, 23.458], [-3.472, 18.014, 23.458]]}, "structure_relaxed_by_DFT": {"cell_angstrom": [[7.492, 8.078, 0.0], [-7.492, 8.078, 0.0], [0.0, 0.0, 28.959]], "elements": ["O", "O", "O", "O", "Bi", "Bi", "Bi", "Bi", "O", "O", "O", "O", "Bi", "Bi", "Bi", "Bi", "O", "O", "O", "O", "O", "O", "O", "O", "Bi", "Bi", "Bi", "Bi", "O", "O", "O", "O", "Bi", "Bi", "Bi", "Bi", "O", "O", "O", "O", "O", "O", "O", "O", "Bi", "Bi", "Bi", "Bi", "O", "O", "O", "O", "Bi", "Bi", "Bi", "Bi", "O", "O", "O", "O", "O", "O", "O", "O", "Bi", "Bi", "Bi", "Bi", "O", "O", "O", "O", "Bi", "Bi", "Bi", "Bi", "O", "O", "O", "O", "Rh", "Rh", "Rh", "Rh", "Rh", "Rh", "Rh", "Rh", "Rh", "Rh", "Rh", "Rh", "Rh", "Rh", "Rh", "Rh", "Rh", "Rh", "Rh", "Rh", "Rh", "Rh", "Rh", "Rh", "Rh", "Rh", "Rh", "Rh", "Rh", "Rh", "Rh", "Rh", "Rh", "Rh", "Rh", "Rh", "Rh", "Rh", "Rh", "Rh", "Rh", "Rh", "Rh", "Rh", "Rh", "Rh", "Rh", "Rh", "Rh", "Rh", "Rh", "Rh", "Rh", "Rh", "Rh", "Rh", "Rh", "Rh", "Rh", "Rh", "Rh", "Rh", "Rh", "Rh", "Rh", "Rh", "Rh", "Rh", "Rh", "Rh", "Rh", "Rh", "Rh", "Rh", "Rh", "Rh", "Rh", "Rh", "Rh", "Rh"], "positions_angstrom": [[-3.788, 10.399, 5.659], [3.703, 10.399, 5.659], [-0.825, 11.739, 6.012], [-0.825, 3.661, 6.012], [1.277, 2.805, 5.5], [1.277, 10.883, 5.5], [4.377, 8.348, 5.749], [-3.114, 8.348, 5.749], [2.112, 4.674, 5.866], [2.112, 12.753, 5.866], [-0.854, 8.84, 6.08], [6.638, 8.84, 6.08], [-2.949, 12.412, 5.652], [-2.949, 4.333, 5.652], [0.209, 6.964, 5.895], [0.209, 15.043, 5.895], [2.162, 7.916, 6.366], [-5.329, 7.916, 6.366], [5.519, 6.319, 6.51], [-1.972, 6.319, 6.51], [1.11, 2.402, 7.571], [1.11, 10.48, 7.571], [-3.147, 8.539, 7.842], [4.345, 8.539, 7.842], [-1.123, 10.406, 7.797], [-1.123, 2.328, 7.797], [1.833, 4.733, 8.411], [1.833, 12.812, 8.411], [0.348, 6.73, 7.961], [0.348, 14.808, 7.961], [-2.994, 12.288, 7.813], [-2.994, 4.21, 7.813], [-5.216, 8.311, 8.463], [2.276, 8.311, 8.463], [-1.9, 14.018, 8.602], [-1.9, 5.94, 8.602], [-0.283, 12.511, 9.211], [-0.283, 4.432, 9.211], [2.94, 6.463, 9.43], [-4.551, 6.463, 9.43], [-1.176, 9.936, 10.414], [-1.355, 1.897, 10.621], [2.33, 3.978, 10.503], [2.166, 11.995, 10.496], [-3.425, 10.468, 10.72], [3.858, 10.308, 11.172], [7.012, 7.988, 11.25], [-0.245, 7.96, 11.306], [-2.518, 12.324, 11.258], [-2.764, 4.187, 11.784], [-6.269, 9.603, 11.537], [1.688, 9.434, 11.827], [-0.026, 11.74, 11.257], [0.028, 3.493, 11.314], [3.153, 5.737, 11.626], [-4.422, 5.781, 11.676], [4.956, 7.645, 11.969], [-2.3, 7.378, 11.86], [0.85, 6.075, 12.079], [0.521, 13.916, 11.994], [-3.636, 10.005, 12.747], [4.096, 10.053, 13.295], [-0.312, 8.536, 13.351], [7.242, 8.274, 13.346], [-5.846, 9.404, 13.658], [1.559, 9.535, 13.959], [-2.79, 11.843, 14.135], [-2.622, 4.009, 14.098], [2.753, 7.672, 14.442], [-4.879, 7.496, 13.556], [-0.297, 11.716, 14.442], [-0.409, 3.765, 13.683], [-2.582, 8.136, 13.84], [5.012, 8.061, 14.081], [0.831, 5.512, 14.186], [0.813, 13.723, 14.158], [2.609, 4.455, 13.508], [2.525, 12.608, 13.54], [-2.274, 13.924, 14.566], [-1.948, 6.197, 14.578], [3.096, 23.706, 16.54], [-0.17, 20.819, 16.805], [2.453, 21.234, 16.77], [5.073, 21.726, 16.593], [-0.902, 18.423, 16.756], [1.714, 18.812, 16.737], [4.318, 19.232, 16.724], [7.005, 19.618, 16.464], [-1.701, 16.049, 16.804], [0.931, 16.412, 16.768], [3.556, 16.812, 16.744], [6.164, 17.218, 16.768], [1.308, 25.716, 16.766], [0.201, 13.99, 16.82], [2.829, 14.395, 16.775], [-2.01, 22.808, 16.585], [0.552, 23.272, 16.784], [-5.398, 20.045, 16.78], [-2.81, 20.421, 16.832], [-3.553, 18.022, 16.794], [1.747, 24.222, 18.928], [-1.605, 21.4, 18.96], [1.024, 21.796, 18.951], [3.644, 22.215, 18.868], [-2.351, 18.959, 18.958], [0.277, 19.371, 18.953], [2.897, 19.787, 18.934], [5.524, 20.192, 18.857], [-3.14, 16.546, 18.944], [-0.493, 16.952, 18.949], [2.141, 17.356, 18.942], [4.749, 17.774, 18.943], [7.349, 18.185, 18.909], [-1.25, 14.531, 18.944], [1.393, 14.934, 18.957], [4.031, 15.334, 18.91], [-0.877, 23.825, 18.912], [0.632, 12.507, 18.941], [-4.242, 21.002, 18.96], [-4.989, 18.57, 18.965], [0.321, 24.77, 21.104], [-3.05, 21.943, 21.104], [-0.428, 22.347, 21.104], [2.194, 22.751, 21.104], [-3.799, 19.52, 21.104], [-1.177, 19.923, 21.104], [1.445, 20.327, 21.104], [4.067, 20.731, 21.104], [-4.548, 17.096, 21.104], [-1.926, 17.5, 21.104], [0.696, 17.904, 21.104], [3.318, 18.308, 21.104], [5.94, 18.712, 21.104], [-2.676, 15.076, 21.104], [-0.054, 15.48, 21.104], [2.568, 15.884, 21.104], [5.19, 16.288, 21.104], [-0.803, 13.057, 21.104], [1.819, 13.461, 21.104], [1.07, 11.037, 21.104], [3.318, 23.693, 23.291], [-0.054, 20.866, 23.291], [2.568, 21.27, 23.291], [5.19, 21.674, 23.291], [-0.803, 18.442, 23.291], [1.819, 18.846, 23.291], [4.441, 19.25, 23.291], [7.063, 19.654, 23.291], [-1.552, 16.019, 23.291], [1.07, 16.423, 23.291], [3.692, 16.827, 23.291], [6.314, 17.231, 23.291], [1.445, 25.713, 23.291], [0.321, 13.999, 23.291], [2.943, 14.403, 23.291], [-1.926, 22.885, 23.291], [0.696, 23.289, 23.291], [-5.298, 20.058, 23.291], [-2.676, 20.462, 23.291], [-3.425, 18.038, 23.291]]}, "notes_on_the_results": {"warnings": ["The ceramic's top, from which the height is taken, is at its highest O, and 0.49 Å above the bare face's. Of the atoms in its outer 1 Å, 5 of 11 O have risen by 0.18 to 0.79 Å and 4 of 8 Bi have risen by 0.10 to 0.22 Å. The rest have kept their heights within 0.1 Å."]}, "run_times": ["search of a film's placings with PET-MAD (160 atoms): 160 s on 16 vCPUs (AMD EPYC).", "r²SCAN+rVV10 relaxation of a slab, 5 runs (80 to 160 atoms): 64 to 1,960 s each on 16 vCPUs (AMD EPYC, Intel Xeon).", "r²SCAN+rVV10 levels of a slab (160 atoms): 201 s on 16 vCPUs (AMD EPYC)."]}